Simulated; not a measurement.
{"formula": "InZrS2", "space_group": "P3m1", "property": "plasma frequency and Fermi velocity", "method": {"name": "r²SCAN+rVV10", "program": "The DFT code and BoltzTraP2 26.3.1", "known_error": "In our tests on 28 metals, its plasma frequencies missed the measured ones by 13% in the median and were mostly too high, most of all in the magnets Fe and FeSn, at 1.7 and 2.6 times the measured."}, "notes": ["BoltzTraP2 interpolated the bands from 266 irreducible k-points. The sums over the Fermi surface are at 300 K, without spin–orbit coupling. The plasma frequency is Drude's, unscreened. All electrons are taken to have one mean free path λ, which isn't calculated. Correlations that make electrons heavier are left out."], "caution": "The crystal's structure or ground state is in some doubt; see the notes after the results.", "values": {"plasma_frequency_eV": 4.22, "rms_fermi_velocity_1e5_m_per_s": 5.86, "resistivity_times_mean_free_path_1e-16_ohm_m2": 17.1, "lowest_plasma_frequency_eV": 1.83, "highest_plasma_frequency_eV": 5.0, "resistivity_times_mean_free_path_along_best_axis_1e-16_ohm_m2": 12.3, "resistivity_times_mean_free_path_along_worst_axis_1e-16_ohm_m2": 80.8}, "structure": {"cell": {"a": 3.566, "c": 8.644}, "sites": [["In", "1a", 0, 0, 0], ["Zr", "1b", "1/3", "2/3", 0.4955], ["S", "1a", 0, 0, 0.6723], ["S", "1c", "2/3", "1/3", 0.3187]], "relaxed_in": "r²SCAN+rVV10", "starting_structure": "a calculated one from the Alexandria database"}, "ground_state": {"method": "r²SCAN+rVV10", "program": "dft", "energy_above_hull_meV_per_atom": 49, "magnetic_order": "none"}, "notes_on_the_results": {"notes": ["The plasma frequency is 5.00 eV in the ab plane and 1.83 along c, with a root mean square of 4.22. On their own k-mesh, these sums have 0.47 states per eV and atom at the Fermi level.", "The resistivity times λ is 12.3 × 10⁻¹⁶ Ω m² in the ab plane and 80.8 along c, with a harmonic mean of 17.1.", "The remaining notes are on the crystal's structure and ground state.", "Another structure of this formula, one from Alexandria in space group P-3m1, lies 11 meV per atom below the crystal."]}, "run_times": {"this_property": ["r²SCAN+rVV10 single point with band energies, 3 runs (4 atoms, 605 k-points): from 13 s (bands at 96 k-points) to 19 s (bands at 320 k-points) on 4 vCPUs (Intel Xeon), summing to 49 s.", "BoltzTraP2, band interpolation and Boltzmann transport, 2 runs (4 atoms, 2 bands): 5 s (266 irreducible k-points) and 6 s (96 irreducible k-points) on 4 vCPUs (AMD EPYC).", "Together these used 4.0 vCPU-minutes."]}}